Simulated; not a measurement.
{"series": "MoO(N(CH3)2)* → MoO* + N(CH3)2*, on the clean faces of conductors", "what_changes": "the face", "about": "These values are gathered from the members' own records, and the series may have further members that aren't given here. A pair of members is compared in the methods that have both. The methods disagree on it if two put it in opposite orders, each by more than any stated margin, and it's otherwise too close to tell if one is within that margin. Signs are counted likewise. A percentage is null where the mean size is within the margin. Agreement between methods doesn't show that they're right.", "quantities": [{"quantity": "the reaction's energy, in eV", "methods_and_checks": ["Plane-wave PAW DFT. rev-vdW-DF2 made the structures and vibrations, from starts that learned potentials proposed, and r²SCAN+rVV10, optB88-vdW and RPBE are single points on those structures. optB88-vdW is close kin to rev-vdW-DF2, so their agreement shows little, and RPBE has no dispersion, so it binds large fragments too weakly. A star marks what is adsorbed. Each fragment is alone in its cell on a clean face, where a film that grows is crowded and rough. Energies are electronic, with no zero-point energy unless they say so. Against 9 binding energies of H, O and small molecules on Ru, Rh and Ir, derived from measurements, the mean absolute error was 0.33 eV (29% of the mean size) in rev-vdW-DF2, 0.49 (43%) in r²SCAN+rVV10, 0.33 (29%) in optB88-vdW and 0.29 (25%) in RPBE. In rev-vdW-DF2, all of them were too strong. RPBE's error is mostly that of NH₃ and two alkanes, which it binds too weakly or not at all. In rev-vdW-DF2, 7 differences between them of over 0.2 eV (0.61 on average) were 25% off, and 100% had the right sign. So rev-vdW-DF2 missed our pass mark (0.2 eV and 25%, with differences under 50% off and 85% right in sign). Trends between faces are barely tested. No measured case had a halogen, a precursor or a large ligand, or was on Mo or a compound. In all 26 whole reactions that were checked against tabulated enthalpies (of metal halides, carbonyls and RuO₄), all four methods put the way from the gaseous precursor to the film too far uphill, by a mean 1.6 to 1.9 eV a molecule (47% to 57% of the mean size). Their spread doesn't show this error, and how it's shared among the steps is unknown."], "members": [{"member": "Mo(110)", "rev-vdW-DF2": 0.39, "r²SCAN+rVV10": 0.37, "optB88-vdW": 0.39, "RPBE": 0.44}, {"member": "Mo(111)", "rev-vdW-DF2": 0.31, "r²SCAN+rVV10": 0.29, "optB88-vdW": 0.32, "RPBE": 0.34}, {"member": "Mo(321)", "rev-vdW-DF2": -0.47, "r²SCAN+rVV10": -0.54, "optB88-vdW": -0.5, "RPBE": -0.71}], "agreement": {"margin": 0.05, "all methods but RPBE": {"on_each_member's_sign": {"agree": 3, "disagree": 0}, "on_each_pair's_order": {"agree": 3, "disagree": 0}}, "all methods": {"on_each_member's_sign": {"agree": 3, "disagree": 0}, "on_each_pair's_order": {"agree": 3, "disagree": 0}}, "r²SCAN+rVV10 against rev-vdW-DF2": {"on_each_member's_sign": {"agree": 3, "disagree": 0}, "on_each_pair's_order": {"agree": 3, "disagree": 0}, "mean_difference": -0.0367, "mean_absolute_difference_as_percent_of_the_mean_size": 9.4, "mean_absolute_difference_in_changes_between_members_as_percent_of_their_mean_size": 5.8}, "optB88-vdW against rev-vdW-DF2": {"on_each_member's_sign": {"agree": 3, "disagree": 0}, "on_each_pair's_order": {"agree": 3, "disagree": 0}, "mean_difference": -0.00667, "mean_absolute_difference_as_percent_of_the_mean_size": 3.4, "mean_absolute_difference_in_changes_between_members_as_percent_of_their_mean_size": 4.7}, "RPBE against rev-vdW-DF2": {"on_each_member's_sign": {"agree": 3, "disagree": 0}, "on_each_pair's_order": {"agree": 3, "disagree": 0}, "mean_difference": -0.0533, "mean_absolute_difference_as_percent_of_the_mean_size": 27.4, "mean_absolute_difference_in_changes_between_members_as_percent_of_their_mean_size": 33.7}}}, {"quantity": "the barrier, as the rise from the reactants to the highest of them, the top and the products, in eV", "methods_and_checks": ["Plane-wave PAW DFT. rev-vdW-DF2 made the structures and vibrations, from starts that learned potentials proposed, and r²SCAN+rVV10, optB88-vdW and RPBE are single points on those structures. optB88-vdW is close kin to rev-vdW-DF2, so their agreement shows little, and RPBE has no dispersion, so it binds large fragments too weakly. A star marks what is adsorbed. Each fragment is alone in its cell on a clean face, where a film that grows is crowded and rough. Energies are electronic, with no zero-point energy unless they say so. Against 15 barriers of small molecules on Ru, Rh, Ir and NiAl, derived from measurements (three are those of functionals that match molecular beams, one of them RPBE), the mean absolute error was 0.41 eV (46% of the mean size) in rev-vdW-DF2, 0.50 (55%) in r²SCAN+rVV10, 0.35 (39%) in optB88-vdW and 0.16 (18%) in RPBE. On average rev-vdW-DF2 put the 7 from the gas 0.56 eV (77%) too low, the 5 splittings on the surface 0.29 eV (31%) too low and the 3 recombinations 0.28 eV (22%) too high. In rev-vdW-DF2, 29 differences between them of over 0.2 eV (0.87 on average) were 58% off, and 86% had the right sign. So rev-vdW-DF2 missed our pass mark (0.2 eV and 25%, with differences under 50% off and 85% right in sign). RPBE met it. Trends between faces are barely tested. No measured case had a halogen, a precursor or a large ligand, or was on Mo or a silicide. In all 26 whole reactions that were checked against tabulated enthalpies (of metal halides, carbonyls and RuO₄), all four methods put the way from the gaseous precursor to the film too far uphill, by a mean 1.6 to 1.9 eV a molecule (47% to 57% of the mean size). Their spread doesn't show this error, and how it's shared among the steps is unknown."], "members": [{"member": "Mo(110)", "note": "On the lowest proposed path DFT found no saddle, and its start relaxed straight to the products.", "r²SCAN+rVV10": 0.51, "optB88-vdW": 0.54, "RPBE": 0.67}, {"member": "Mo(111)", "rev-vdW-DF2": 0.65, "r²SCAN+rVV10": 0.75, "optB88-vdW": 0.62, "RPBE": 0.44}, {"member": "Mo(321)", "rev-vdW-DF2": 0.65, "r²SCAN+rVV10": 0.65, "optB88-vdW": 0.63, "RPBE": 0.6}]}]}